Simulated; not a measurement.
{"formula": "Na3CeAc2Se6", "space_group": "C2/m", "property": "refractive index and optical absorption", "method": {"name": "r²SCAN+rVV10 by independent particles, moved to HSE06's gap, without excitons, local fields, phonons or spin–orbit coupling", "program": "dft", "known_error": "We have no test on magnets, and in our tests on 54 other crystals with direct gaps over 1.2 eV, it missed the refractive index measured below the gap by 3% on average."}, "notes": ["Spin–orbit coupling, which is left out, splits a partly filled f shell, and may change the gap and this spectrum markedly.", "The onsets share the error of HSE06's gap. We have no test on such magnets, and in our tests on 44 magnetic insulators of 3d metals HSE06 missed the measured gap by 0.7 eV on average.", "The remaining notes are on the crystal's structure and ground state.", "r²SCAN leaves the 4f electron of trivalent Ce at the Fermi level, which can make an insulator a metal. A partly filled 4f shell has several states in r²SCAN, and a calculation can end in one that is up to 0.1 eV per atom above the lowest.", "r²SCAN+rVV10 can choose the wrong magnetic order, or give one to a crystal that really has none."], "caution": "Some of these results are doubtful; see the notes after them.", "structure": {"cell": {"a": 18.769, "b": 4.423, "c": 8.568, "beta": 100.43}, "sites": [["Na", "2a", 0, 0, 0], ["Na", "4i", 0.335, 0, 0.6676], ["Ce", "2c", 0, 0, 0.5], ["Ac", "4i", 0.3342, 0, 0.1707], ["Se", "4i", 0.1625, 0, 0.5768], ["Se", "4i", 0.1662, 0, 0.0828], ["Se", "4i", 0.5007, 0, 0.2622]], "relaxed_in": "r²SCAN+rVV10", "starting_structure": "a calculated one from the Alexandria database"}, "values": {"refractive_index_at_long_wavelengths": 2.11, "electronic_permittivity": 4.44, "refractive_index_at_589_nm": 2.17, "refractive_index_at_589_nm_by_polarisation": {"at 37° from c": 2.1, "along b": 2.2, "at 47° from a": 2.2}, "birefringence_at_long_wavelengths": 0.087, "birefringence_at_589_nm": 0.098, "abbe_number": 25, "onset_of_direct_absorption_at_1_per_μm_eV": 4.75, "onset_above_band_gap_eV": 1.74, "onset_of_direct_absorption_at_10_per_μm_eV": 5.2, "direct_absorption_at_589_nm_per_μm": 0, "efficiency_of_an_ideal_solar_cell_0.5_μm_thick_by_direct_absorption_percent": 0.6}, "ground_state": {"method": "r²SCAN+rVV10", "program": "dft", "energy_above_hull_meV_per_atom": 5, "magnetic_order": "antiferromagnetic", "kind_of_order_is_decided_in_this_method": false}, "notes_on_the_results": {"notes": ["Every transition is moved up by 2.11 eV, which makes the least direct gap 3.19 eV, as in HSE06. The band gap in HSE06 is 3.01 eV, and without phonons nothing is absorbed between the two.", "The transition across r²SCAN+rVV10's least direct gap is forbidden or nearly so: its Kane energy 2|p|²/m is under 0.01 eV. The first transition at that point whose mean Kane energy is 1 eV or more lies 2.50 eV higher.", "Direct absorption that is under 1 per μm, but can still matter in a thick piece, begins at the least direct gap of 3.19 eV.", "Some polarisation reaches 1 per μm at 3.86 eV, but from 4.21 to 4.74 eV none does, and only at 4.76 eV do they all. The first polarisation lies at 43° from a and the last nearly perpendicular to the ab plane, 42° apart. In between, the strongest absorption falls back to 0.25 per μm, at 4.32 eV.", "Up to 10 eV, the mean ε₂, smoothed by 0.1 eV, has peaks of 6.0 at 6.1 eV and 9.0 at 8.5 eV.", "Sunlight (AM1.5G) offers 1.8 mA/cm² above the band gap of 3.01 eV, of which a film 500 nm thick on a mirror, with no reflection at its front, absorbs 0.2 by direct transitions. With only the radiative loss of a perfect absorber with that gap, a film's efficiency would be 0.6%. That is as uncertain as the absorption near the edge.", "The shift exceeds the gap that it corrects, so the strength of the absorption near the edge is uncertain. Where that absorption is strong, the index is uncertain too, even at long wavelengths. In a magnet one shift for all transitions is crude, and those within an ion's own shell, which colour many such crystals, are missing. r²SCAN+rVV10 misplaces the f levels of Ce, so the transitions from or to them are unreliable.", "A weaker band lies below the main absorption, and the onset at 1 per μm may be either's.", "The remaining notes are on the crystal's structure and ground state.", "The magnetic order is undecided, since the lowest states are too close to rank with confidence.", "The gap depends on the order: in r²SCAN+rVV10 and on the same k-points, another state, with a net moment of 1.0 μB per formula unit, has a gap that is 0.07 eV narrower.", "Beside the open 4f shell of trivalent Ce, the gap in r²SCAN+rVV10 usually opens at the 4f levels, and one of this size was typically a third of HSE06's in our tests."]}, "run_times": {"this_property": ["HSE06 single point with band energies (24 atoms, 8 k-points, bands at 3 k-points, spin-polarised): 15 min on 32 vCPUs (Intel Xeon).", "r²SCAN+rVV10 single point with independent-particle optics, 2 runs (24 atoms, 72 k-points, spin-polarised): 7.6 min (1 k-point for the optics, 110 empty bands) and 68 min (195 empty bands, k·p interpolation between the k-points) on 16 vCPUs.", "Together these used 28 vCPU-hours."]}}